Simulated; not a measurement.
{"formula": "Ca3Au4In2", "space_group": "C2/m", "property": "relaxed structure and formation energy", "method": {"name": "r²SCAN", "program": "our DFT code", "known_error": "On alloys and other crystals with few anions or none in our tests, it missed measured formation enthalpies by 0.05 eV per atom and volumes by 1.5% on average. Its competing phases and elements may have used any of our builds. Put on one zero, their energies agreed within 0.13 meV per atom in nine of ten, but about one magnetic run in fifty ended in another state."}, "notes": ["A learned potential took the relaxation's first steps, and DFT finished it. No distortion of lower symmetry was looked for, except any that an order of spins or orbitals brings, so the crystal may be unstable against one.", "The values with spin–orbit coupling rest on a further run, with no atom moved. All the others leave it out. In our tests on six compounds, our DFT code and VASP differed by 0.01 eV per atom on average in the coupling's effect on the formation energy.", "The hull is built from a list of measured and predicted phases of these elements, in the same method. Most of those were relaxed by a learned potential and then loosely by DFT, which in a few left the potential's cell as it was.", "In our tests the cohesive energies of 22 transition metals missed by 0.4 eV per atom on average, and a compound carries its elements' errors in proportion.", "The states at the Fermi level are averaged over about 0.1 eV.", "A label such as Ca1 counts that element's sites, in the structure's order.", "The formation energy is relative to fcc Ca, fcc Au and tetragonal In.", "Our list of phases has no other structure of this formula, so none was compared."], "values": {"formation_energy_eV_per_atom": -0.741, "energy_above_hull_meV_per_atom": 23, "cohesive_energy_eV_per_atom": 3.49, "band_gap_eV": 0.0, "states_at_fermi_level_per_eV_per_atom": 0.52, "unenhanced_sommerfeld_coefficient_mJ_per_K2_per_mol_of_atoms": 1.22, "density_g_per_cm3": 8.82, "volume_Å3_per_atom": 23.8, "magnetic_order": "none", "formation_energy_with_spin_orbit_eV_per_atom": -0.753, "band_gap_with_spin_orbit_eV": 0.0, "states_at_fermi_level_with_spin_orbit_per_eV_per_atom": 0.51, "dimensions_of_bonding": 3, "is_polar": false, "nearest_neighbours_Å": {"Au–In": 2.73, "Ca–Au": 3.06}, "neighbours": {"Ca1": "8 Au (4 at 3.29, 2 at 3.44 and 2 at 3.49 Å), 4 In at 3.55 Å and 2 Ca at 3.83 Å", "Ca2": "7 Au at 3.06 to 3.28 Å, 4 In (1 at 3.30, 2 at 3.35 and 1 at 3.44 Å) and 2 Ca at 3.55 and 3.83 Å [1 more Au at 3.81 Å]", "Au1": "3 In (2 at 2.73 and 1 at 2.90 Å), 1 Au at 2.81 Å and 5 Ca (2 at 3.19, 2 at 3.28 and 1 at 3.44 Å)", "Au2": "1 In at 2.75 Å, 2 Au at 2.82 Å and 6 Ca at 3.06 to 3.49 Å", "In": "4 Au (2 at 2.73, 1 at 2.75 and 1 at 2.90 Å) and 6 Ca at 3.30 to 3.55 Å"}, "shortest_distances_of_other_pairs_Å": {"In–In": 3.7}, "lowest_mixture_of_other_formulas": [{"formula": "CaAuIn", "space_group": "Pnma", "share_of_atoms": 0.667, "formation_energy_eV_per_atom": -0.765, "structure_is_from": "the Materials Project"}, {"formula": "CaAu2", "space_group": "Imma", "share_of_atoms": 0.333, "formation_energy_eV_per_atom": -0.763, "structure_is_from": "the Materials Project"}], "energy_above_that_mixture_meV_per_atom": 23}, "structure": {"cell": {"a": 11.442, "b": 4.622, "c": 9.031, "beta": 116.25}, "sites": [["Ca", "2a", 0, 0, 0], ["Ca", "4i", 0.3622, 0, 0.3044], ["Au", "4i", 0.0764, 0, 0.4135], ["Au", "4i", 0.2779, 0, 0.9324], ["In", "4i", 0.3418, 0, 0.6729]], "relaxed_in": "r²SCAN", "before_relaxation": {"source": "a calculated one from the Alexandria database", "space_group": "C2/m", "cell": {"a": 11.824, "b": 4.553, "c": 9.232, "beta": 117.2}, "sites": [["Ca", "2a", 0, 0, 0], ["Ca", "4i", 0.3635, 0, 0.3031], ["Au", "4i", 0.0748, 0, 0.4162], ["Au", "4i", 0.2847, 0, 0.9355], ["In", "4i", 0.3413, 0, 0.6738]]}}, "notes_on_the_results": {"notes": ["The relaxed crystal is itself among the listed phases, one from Alexandria.", "No lower state came from starting with parallel spins."]}, "run_times": {"relaxation_and_ground_state": ["The learned potential PET-MAD, first guess at the structure, which DFT may not use (9 atoms): 11 s on 4 vCPUs (AMD EPYC).", "Our DFT code, r²SCAN single point, 2 runs (9 atoms): 15 s (180 k-points, light settings) and 17 s (50 k-points, spin-polarised) on 4 vCPUs (AMD EPYC).", "Our DFT code, r²SCAN single point, 3 runs (9 atoms): from 11 s (180 k-points, spin-polarised, light settings) to 12 s (432 k-points) on 16 vCPUs (AMD EPYC), summing to 34 s.", "Our DFT code, r²SCAN relaxation (9 atoms, 192 k-points, 6 steps): 13 s on 16 vCPUs (AMD EPYC).", "Our DFT code, r²SCAN single point with band energies (9 atoms, 240 k-points, bands at 264 k-points): 21 s on 16 vCPUs (AMD EPYC).", "Our DFT code, r²SCAN single point with density of states (9 atoms, 100 k-points, 800-point k-mesh for the density of states): 17 s on 16 vCPUs (AMD EPYC).", "Our DFT code, r²SCAN+SOC single point with density of states (9 atoms, 100 k-points, 800-point k-mesh for the density of states): 44 s on 16 vCPUs (AMD EPYC).", "Together these used 37 vCPU-minutes."]}}